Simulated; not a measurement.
{"formula": "EuPO4", "space_group": "P2_1/c", "property": "the elastic constants, and the bulk, shear and Young's moduli", "method": {"name": "small strains, starting from the crystal as relaxed in optB86b-vdW", "program": "VASP 6.6.1", "run_in": "optB86b-vdW", "as_run": ["VASP strained the relaxed crystal, in optB86b-vdW."], "in_general": "The cell is strained slightly along each independent direction, its atoms are relaxed, and the elastic constants are read from the stresses, in the ground state's own method and magnetic order. The moduli are Hill's means for a dense polycrystal at 0 K. They say how a perfect crystal gives at first, and nothing of when it yields or breaks. Our DFT code, VASP or ABINIT gives the forces and stresses, and our own scripts fit the constants to them. Outside our DFT code they also relax the atoms, and they correct VASP's stress for its cutoff.", "caveats": ["The ground state's runs didn't search the filling of the open d or f shell, so a state of lower energy, perhaps with a gap, may have been missed."]}, "notes": ["VASP strained the relaxed crystal, in optB86b-vdW."], "values": {"bulk_modulus_in_GPa": null, "shear_modulus_in_GPa": null, "Young's_modulus_in_GPa": null}, "structure": {"cell": {"a": 6.393, "b": 6.932, "c": 8.085, "beta": 126.36}, "sites": [["Eu", "4e", 0.1806, 0.1585, 0.2809], ["P", "4e", 0.3099, 0.6636, 0.196], ["O", "4e", 0.1177, 0.6633, 0.6161], ["O", "4e", 0.1897, 0.5052, 0.251], ["O", "4e", 0.3372, 0.6048, 0.0247], ["O", "4e", 0.4079, 0.2131, 0.1229]], "relaxed_in": "optB86b-vdW", "starting_structure": "a measured one from the Crystallography Open Database"}, "notes_on_the_results": {"notes": ["Stiffness: no result. A strained cell's calculation didn't finish."]}, "run_times": {"this_calculation": ["The learned potential PET-OMat, finite-difference Hessian to precondition DFT's relaxation, 5 runs (24 atoms): 10 to 16 s each on 4 vCPUs (Intel Xeon), summing to 63 s.", "VASP, optB86b-vdW relaxation in a fixed cell for the elastic constants, 4 runs (24 atoms, 448 k-points, spin-polarised): from 72 min (3 steps) to 89 min (4 steps) on 32 vCPUs, summing to 5.5 h.", "VASP, optB86b-vdW relaxation in a fixed cell for the elastic constants, unfinished (24 atoms, 448 k-points, spin-polarised): 5.0 h on 32 vCPUs (Intel Xeon).", "Together these used 338 vCPU-hours."]}}